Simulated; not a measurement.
{"property": "adsorption energy", "adsorbate": "HF", "adsorbate_name": "hydrogen fluoride", "adsorbate_formula": "HF", "surface": "bare amorphous InGaZnO₄", "series": ["Adsorption of the hydrides of C, N, O and F on bare amorphous InGaZnO₄, changing the element", "Adsorption of the hydrogen halides on bare amorphous InGaZnO₄, changing the halogen", "Adsorption of fluorinating gases on bare amorphous InGaZnO₄, changing the gas"], "definition": "The energy of the slab with one adsorbate, less those of the relaxed clean slab and the free adsorbate, so that a negative one means binding. It has no zero-point, thermal or spin–orbit term.", "method": "Plane-wave PAW DFT, with a dipole correction and Gaussian smearing of 0.01 eV, extrapolated to none. r²SCAN+rVV10 relaxed the slabs at a cutoff of 570 eV with the Γ point. rev-vdW-DF2, RPBE-D3, HSE06-D3 and ωB97M-V are self-consistent single points on those structures, at 510 eV (570 for ωB97M-V). D3 is the dftd3 library's, with zero damping for RPBE and Becke–Johnson damping for HSE06. The free adsorbate is in a box, at Γ. The DFT code's cutoffs are the middle of a smooth edge, and its single points have its search for lower electronic states. The slab's runs have no spin, and that with the adsorbate was tested for a magnetic state.", "slab": "The slab was cut from a glass that the learned potential PET-MAD-S 1.6 quenched from the melt, and that r²SCAN+rVV10 relaxed to zero stress. Its lower part is held, and carries three split water molecules. That potential placed the water, and annealed the slab, and r²SCAN+rVV10 then chose among several forms. Its cell has 51 O, 12 Zn, 12 In, 12 Ga and 6 H, and one adsorbate on one side, which is 0.86 per nm².", "search": "The learned potential PET-MAD with D3 proposed poses from 80 starts and 24 further moves, and a second search proposed other sites for a product. DFT took a few steps in 17 trials, and went on to relax 7. The search was for the whole molecule, and didn't look for its reactions, whose products may lie much lower. Starts were put in contact, so a barrier may lie between the gas and a structure here.", "known_errors": "Against 25 measured energies of small molecules on bare MgO, TiO₂ and ZnO, r²SCAN+rVV10 passed our check. It missed them by 0.12 eV on average (20% of their mean), always binding too strongly, and changes between like cases by 0.08 eV (23%). The other methods' errors in the energies were 9% in rev-vdW-DF2, 17% in RPBE-D3, 24% in HSE06-D3 and 19% in ωB97M-V. None of those adsorbates had F, so this case counts as unchecked. In 76 adsorptions of molecules on silicon and, less often, its oxide and nitride, mostly weak ones, the mean differences from our values corrected to CCSD(T) were 8% (0.05 eV) for r²SCAN+rVV10, 10% for rev-vdW-DF2, 12% for ωB97M-V, 15% for RPBE-D3 and 17% for HSE06-D3. In 70 random cases, two searches that were at least as thorough as this one differed by over 0.05 eV in five (by up to 1.2 eV, or about 50%), and in a sixth only one of them found a minimum with the molecule whole. So a lower structure is missed in a few per cent or more. In 25 cases, 1.3 to 2 times the area moved the energy by 0.02 eV on average (1%), and 0.19 at most. In 27 cases on nine crystalline faces, a slab half as thick again moved it by 0.01 eV on average (1%) and 0.08 at most, but on rutile TiO₂(110) the thickness moved it by up to 0.3 eV (12%). ", "notes": ["This is one patch of 1.2 nm² of one glass, whose sites differ from each other and from other patches'."], "adsorption_energy_eV": {"r²SCAN+rVV10": -0.91, "rev-vdW-DF2": -0.73, "RPBE-D3": -0.64, "HSE06-D3": -0.71, "ωB97M-V": -0.77}, "agreement": "The 5 functionals agree on the sign. They span 0.27 eV, or 30% of r²SCAN+rVV10's value.", "lower_product_from_another_start": {"about": "So in r²SCAN+rVV10 the whole adsorbate is at best metastable. The barrier to this wasn't calculated and may be high, and other products may lie lower.", "binding": "It is split into F (bonded to the surface's In and Zn) and H (bonded to the surface's O). Within the adsorbate 1 F–H bond opened. Within the slab 1 In–O bond formed.", "energy_from_the_same_zero_eV": {"r²SCAN+rVV10": -1.96, "rev-vdW-DF2": -1.49, "RPBE-D3": -1.14, "HSE06-D3": -1.66, "ωB97M-V": -1.89}}, "log10_of_the_desorption_rate_per_s": {"about": "Only an estimate, which takes the binding energy for the barrier. Its prefactor of 1e15 per second is assumed, and could be off by two or three powers of ten. Each 0.1 eV of error in the energy is about another, and r²SCAN+rVV10 mostly binds too strongly, so the true rate is probably higher, and may lie outside the range. A reaction may come first.", "150 °C": {"r²SCAN+rVV10": 4, "range_over_the_functionals": [4, 7]}, "300 °C": {"r²SCAN+rVV10": 7, "range_over_the_functionals": [7, 9]}}, "in_r²SCAN+rVV10": {"geometry": {"about": "A bond here is a distance within 0.4 Å of the sum of two covalent radii, or 0.3 Å with H, and a partial one within about 0.7 Å.", "binding": "Its F is near enough to the surface's Zn for a long or partial bond. It donates 1 hydrogen bond.", "bonds_to_the_surface": {"adsorbate F to surface Zn (which had bonds to 4 O)": {"ang": [2.32], "bond_index_ICOBI": [0.06]}}, "hydrogen_bonds_ang": [{"adsorbate F–H···O": 1.31}], "height_of_its_lowest_F_over_the_outermost_O_ang": -1.76, "its_most_changed_bonds_free_and_adsorbed_ang": {"F–H": [[0.921, 1.068]]}, "largest_move_in_the_slab_but_for_H_ang": {"Zn": 0.22}, "shortest_distance_to_its_periodic_images_ang": 9.99}, "parts_of_the_energy_eV": {"straining_the_slab": 0.29, "straining_the_adsorbate": 0.46, "joining_the_two_in_those_shapes": -1.66}, "rVV10's_term_within_the_whole_eV": -0.13, "bader_charges_e": {"net_on_the_adsorbate's_atoms": -0.1, "at_its_closest_bonds_before_and_after": {"adsorbate F": [-0.72, -0.79], "surface Zn (which had bonds to 4 O)": [1.28, 1.32]}}, "dipole_of_the_free_adsorbate_debye": 1.79, "shift_of_the_vacuum_level_on_adsorption_eV": 0.15, "vibrations": {"about": "Harmonic and unscaled. The slab is fixed. Modes against the surface are rough, and those under 100 cm⁻¹ aren't listed.", "free_per_cm": [4092], "adsorbed_per_cm": [1608, 1315, 1188, 350, 182, 107], "change_of_zero_point_energy_on_adsorption_eV": 0.04}, "structure": {"about": "In Å, from the slab's nearest atom, with z along the outward normal.", "cell_ang": [[10.829, 0.0, 0.0], [0.318, 10.751, 0.0], [0.0, 0.0, 28.0]], "adsorbate": ["F -0.32 -1.69 1.64", "H -0.18 -0.90 0.93"], "nearest_atoms_of_the_slab": ["O 0.00 0.00 0.00", "Zn -2.58 -1.93 1.17", "Ga -1.46 -0.34 -1.20", "Zn -0.76 -3.91 0.45", "O -1.88 -2.06 -0.70", "Ga 0.37 1.71 0.90", "In 2.14 -0.39 -0.31", "O -2.20 -3.72 1.67", "O -2.96 -0.11 1.09", "O 1.12 -4.00 0.25", "O -0.45 1.73 2.47", "O 2.80 -1.72 1.23", "Ga 2.32 -3.46 1.56", "O 2.20 1.31 0.95", "In -2.41 1.50 2.29", "O 2.21 -1.54 -1.96", "O -0.66 -0.68 -2.84"]}}, "orbital_levels_from_the_vacuum_eV": {"about": "A thin slab's edges differ from a thick crystal's, and may be those of either face. An empty level within 1.2 eV of the vacuum is left out.", "r²SCAN+rVV10": {"clean_slab_over_the_whole_zone": {"highest_filled": -7.22, "lowest_empty": -5.28}, "free_adsorbate": {"highest_filled": -10.07}, "with_the_adsorbate_on_the_mesh": {"highest_filled": -7.34, "lowest_empty": -5.39, "shares_of_those_on_the_adsorbate": [0.0, 0.01]}}, "HSE06": {"clean_slab_over_the_whole_zone": {"highest_filled": -8.01, "lowest_empty": -4.99}, "free_adsorbate": {"highest_filled": -11.42}, "with_the_adsorbate_on_the_mesh": {"highest_filled": -8.13, "lowest_empty": -5.11, "shares_of_those_on_the_adsorbate": [0.0, 0.01]}}}, "runs_below": "They are those on the slab with its adsorbate, and any that ran out of memory. The references' had like inputs, and are left out with their warnings. The first steps were stopped after six on purpose, which the DFT code can call a failure.", "run_times": ["search for poses with the learned potential PET-MAD-S 1.6.0 and D3 (95 atoms): 723 s on 16 vCPUs (AMD EPYC).", "r²SCAN+rVV10 first steps from several poses in the DFT code, 5 runs (95 atoms): 147 to 285 s each on 8 vCPUs (AMD EPYC).", "r²SCAN+rVV10 relaxation, 6 runs (95 atoms): 42 to 274 s each on 8 vCPUs (AMD EPYC).", "relaxations with a learned potential, and not DFT (95 atoms): 39 s on one shared H100.", "r²SCAN+rVV10 forces at displaced structures, for vibrations, in the DFT code (95 atoms): 325 s on 8 vCPUs (AMD EPYC).", "r²SCAN+rVV10 single point, 2 runs (95 atoms): 131 to 207 s each on 8 vCPUs (AMD EPYC).", "rev-vdW-DF2 and RPBE single points, 2 runs (95 atoms): 42 to 45 s each on 8 vCPUs (AMD EPYC).", "HSE06 single point, 2 runs (95 atoms): 13 to 17 s each on one H200.", "ωB97M-V single point, 2 runs (95 atoms): 21 s each on one H200."]}